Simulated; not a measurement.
{"material": "amorphous Si₄₄Te₅₆", "family": "infrared chalcogenide glasses", "design": {"base": "Te", "second": "Si", "second_percent": 44, "third": null, "third_percent": 0, "fourth": null, "fourth_percent": 0}, "nominal_atomic_percent": {"Si": 44.0, "Te": 56.0}, "method": "One cell of this glass, which learned potentials quenched from the melt and DFT then relaxed. One cell's values scatter about the glass's. The melts were cooled under a load, which was chosen to bring six trial glasses near their measured densities. So fast a quench leaves more disorder than a real glass has, and the composition may really crystallise or unmix. VASP then calculated the cells in r²SCAN+rVV10 at one k-point, without spin. A cell counts as relaxed if no force is over 0.15 eV/Å. A learned potential proposes how the ions follow a strain or a field, and directions in which it slides are pinned. That can leave one cell's modulus a fifth too high. The moduli are Voigt's averages, an upper bound. Neighbours are counted within 0.4 Å of the sum of their covalent radii but not across four-membered rings, and their means are over the atoms. The mean bond length averages each kind of bond's median. The formation energy is from the elements' crystals and molecules, whose runs had their own cutoff and k-meshes, with no correction. The electrons' responses are plain r²SCAN's. The spectrum is of independent electrons on a finer mesh, with the empty bands raised by HSE06's shift. Tauc's line is fitted where α is 100,000 to 400,000 per cm. The index is at 1550 nm, from that spectrum alone. The index leaves out the defects' absorption, below the Tauc gap or under 0.25 eV in r²SCAN. A nearly gapless cell's index can be a fifth from the others'.", "check_against_measurements": {"summary": "Against measurements on chalcogenide films and glasses, this method's mean error, and its root-mean-square error in a change, were: density 3% low and 4% (32 cases, and 1 with no value); Young's modulus 14% low and 20% (32 cases); index 7% high and 11% (18 cases); dielectric constant κ 4% high and 24% (8 cases, and 2 with no value); Tauc gap 22% low and 29% (27 cases). Over amorphous materials of all sorts, they were 1% high and 2% for 50 bond lengths, and 1% high and 13% for 53 coordination numbers. Between like materials the Tauc gap did no better than predicting no change. There were too few cases to judge dielectric constant κ. No formation energy or thermal conductivity was compared.", "properties": {"density": {"bar": "met", "least_change_taken_as_resolved": "10%"}, "Young's modulus": {"bar": "missed, with an error in a change of 20%, against a bar of 13% and 44% for predicting no change", "least_change_taken_as_resolved": "22%"}, "refractive index": {"bar": "missed, with an error in a change of 11%, against a bar of 3.5% and 22% for predicting no change", "least_change_taken_as_resolved": "13%"}, "mean bond length": {"bar": "missed, with an error in a change of 2.7% among films, against a bar of 2% and 22% for predicting no change", "least_change_taken_as_resolved": "4%"}, "mean coordination number": {"bar": "missed, with an error in a change of 13% (15% among films), against a bar of 10% and 69% for predicting no change", "least_change_taken_as_resolved": "17%"}}, "failed": {"Tauc gap, between like materials": "an error in a change of 29%, against a bar of 9% and 24% for predicting no change"}}, "atoms_in_the_cell": {"Si": 44, "Te": 56}, "density_g_per_cm3": 4.258, "youngs_modulus_gpa": 24.909, "mean_coordination": 2.88, "mean_bond_length_angstrom": 2.503, "formation_energy_ev_per_atom": 0.056, "static_dielectric_constant": 12.163, "refractive_index": 3.131, "tauc_gap_ev": 1.2, "bulk_modulus_gpa": 17.857, "shear_modulus_gpa": 9.826, "electronic_dielectric_constant": 9.013, "hse06_gap_between_levels_at_gamma_ev": 0.928, "failures": [], "structure_from_the_learned_potential": {"cubic_cell_side_angstrom": 14.794, "positions_angstrom": {"Si": [[3.232, 2.238, 0.446], [4.234, 13.001, 12.623], [10.051, 1.19, 7.916], [13.003, 11.077, 2.583], [9.252, 0.083, 4.538], [7.115, 9.459, 11.9], [5.472, 2.582, 0.993], [13.086, 4.016, 9.806], [7.66, 0.127, 13.873], [1.83, 14.787, 3.251], [1.506, 1.977, 2.007], [12.123, 9.115, 3.694], [1.395, 12.879, 1.939], [4.979, 8.551, 1.782], [10.267, 7.803, 3.15], [5.427, 7.052, 9.532], [7.675, 11.245, 13.368], [0.244, 13.204, 14.694], [4.988, 7.53, 7.268], [7.347, 13.864, 1.199], [6.115, 0.735, 2.406], [4.506, 11.518, 14.588], [4.423, 5.703, 4.786], [8.861, 8.668, 14.735], [3.626, 12.231, 1.846], [10.506, 7.309, 0.868], [13.598, 7.104, 9.307], [13.494, 11.34, 6.029], [12.73, 5.407, 3.563], [14.321, 2.088, 0.742], [11.461, 1.374, 9.844], [4.524, 6.297, 2.518], [12.207, 4.294, 1.517], [5.007, 8.715, 11.224], [4.407, 2.013, 12.055], [13.856, 10.258, 9.648], [5.949, 11.082, 8.827], [0.507, 10.892, 2.727], [7.201, 9.414, 1.492], [6.675, 11.586, 0.639], [6.241, 1.992, 13.596], [1.661, 3.863, 3.351], [3.626, 9.35, 0.04], [5.543, 3.48, 10.66]], "Te": [[12.67, 8.026, 0.017], [8.954, 12.711, 5.697], [14.093, 10.308, 12.127], [9.141, 13.642, 8.328], [9.977, 4.849, 0.5], [8.202, 7.363, 12.679], [13.682, 12.426, 8.337], [6.546, 5.929, 6.092], [12.693, 12.413, 0.416], [3.164, 12.811, 7.321], [12.442, 5.456, 7.816], [9.617, 13.626, 2.338], [11.681, 9.62, 6.149], [11.083, 3.438, 11.211], [13.891, 1.687, 9.156], [8.54, 3.228, 7.874], [1.157, 9.363, 0.767], [14.108, 4.458, 14.677], [8.152, 10.329, 9.752], [3.803, 5.173, 9.974], [3.471, 0.071, 10.801], [12.158, 1.804, 2.007], [3.695, 3.278, 4.725], [5.842, 13.383, 7.853], [12.778, 12.999, 4.25], [4.146, 10.237, 3.476], [2.772, 3.585, 13.19], [11.216, 1.339, 5.654], [6.427, 4.868, 1.641], [0.6, 8.669, 8.446], [0.959, 10.439, 5.185], [2.77, 7.013, 6.148], [14.624, 5.595, 11.033], [6.943, 13.305, 12.01], [2.16, 5.806, 1.771], [14.584, 0.614, 13.541], [10.456, 5.757, 4.646], [11.84, 8.779, 10.088], [10.179, 0.512, 13.632], [2.722, 0.738, 7.195], [1.243, 12.297, 12.51], [4.358, 14.072, 3.672], [7.418, 1.789, 4.319], [10.861, 14.093, 11.248], [7.378, 3.893, 12.333], [5.441, 9.943, 6.676], [0.628, 0.12, 5.467], [3.838, 14.582, 14.748], [10.084, 10.716, 13.828], [8.225, 9.147, 3.801], [6.25, 1.989, 8.759], [7.766, 6.329, 9.47], [14.078, 7.515, 3.638], [3.959, 10.893, 10.421], [14.431, 4.014, 4.893], [3.498, 7.657, 12.933]]}}, "structure_relaxed_by_dft": {"cubic_cell_side_angstrom": 14.841, "positions_angstrom": {"Si": [[3.197, 2.247, 0.455], [4.462, 12.988, 12.669], [10.102, 1.108, 7.931], [13.065, 11.12, 2.604], [9.231, 0.059, 4.54], [7.096, 9.465, 11.967], [5.427, 2.602, 1.023], [13.081, 4.077, 9.862], [7.678, 0.116, 13.928], [1.806, 14.829, 3.261], [1.478, 1.954, 2.008], [12.208, 9.164, 3.709], [1.379, 12.942, 1.928], [4.999, 8.579, 1.749], [10.338, 7.861, 3.147], [5.36, 7.066, 9.616], [7.686, 11.255, 13.402], [0.204, 13.227, 14.758], [4.94, 7.552, 7.35], [7.354, 13.879, 1.194], [6.095, 0.72, 2.362], [4.504, 11.527, 14.623], [4.42, 5.766, 4.773], [8.882, 8.696, 14.777], [3.614, 12.336, 1.795], [10.558, 7.377, 0.869], [13.638, 7.185, 9.34], [13.595, 11.392, 6.037], [12.823, 5.493, 3.553], [14.353, 2.051, 0.73], [11.467, 1.363, 9.877], [4.519, 6.335, 2.507], [12.265, 4.376, 1.532], [4.986, 8.753, 11.29], [4.472, 1.993, 12.095], [13.919, 10.383, 9.661], [5.953, 11.128, 8.861], [0.531, 10.936, 2.718], [7.221, 9.433, 1.476], [6.688, 11.615, 0.619], [6.235, 1.972, 13.692], [1.642, 3.861, 3.32], [3.599, 9.363, 0.033], [5.584, 3.518, 10.679]], "Te": [[12.755, 8.019, 0.024], [8.991, 12.722, 5.696], [14.093, 10.334, 12.138], [9.279, 13.569, 8.345], [10.042, 4.918, 0.484], [8.219, 7.386, 12.724], [13.799, 12.534, 8.321], [6.521, 5.972, 6.143], [12.699, 12.496, 0.466], [3.224, 12.893, 7.332], [12.495, 5.517, 7.857], [9.597, 13.591, 2.368], [11.742, 9.709, 6.165], [11.082, 3.435, 11.247], [13.899, 1.76, 9.201], [8.505, 3.049, 7.689], [1.144, 9.358, 0.776], [14.16, 4.427, 14.705], [8.129, 10.32, 9.799], [3.756, 5.155, 10.037], [3.503, 14.74, 11.014], [12.176, 1.865, 1.997], [3.696, 3.333, 4.692], [5.922, 13.436, 7.915], [12.903, 13.069, 4.26], [4.195, 10.332, 3.414], [2.723, 3.486, 13.175], [11.234, 1.288, 5.673], [6.409, 4.922, 1.564], [0.616, 8.74, 8.505], [1.012, 10.483, 5.19], [2.748, 7.024, 6.158], [14.553, 5.691, 11.139], [7.072, 13.34, 12.004], [2.205, 5.742, 1.687], [14.623, 0.563, 13.575], [10.514, 5.788, 4.62], [11.89, 8.893, 10.072], [10.199, 0.6, 13.678], [2.867, 0.801, 7.072], [1.286, 12.195, 12.689], [4.327, 14.119, 3.693], [7.437, 1.8, 4.23], [10.962, 14.149, 11.356], [7.369, 3.861, 12.41], [5.405, 9.96, 6.736], [0.653, 0.189, 5.518], [3.982, 14.665, 14.82], [10.091, 10.75, 13.87], [8.268, 9.206, 3.784], [6.299, 1.933, 8.87], [7.659, 6.221, 9.557], [14.17, 7.581, 3.84], [3.973, 10.987, 10.521], [14.475, 4.043, 4.88], [3.462, 7.682, 12.971]]}}, "run_times": ["melt and quench on a learned NEP in LAMMPS, and an anneal on PET-MAD-S 1.6, 6 runs (100 atoms): 609 to 1,398 s each on 4 vCPUs (AMD EPYC, Intel Xeon).", "r²SCAN+rVV10 relaxation in VASP, 6 runs (100 atoms): 338 to 1,223 s each on 16 vCPUs (AMD EPYC, Intel Xeon).", "r²SCAN response to a field in VASP, 4 runs (100 atoms): 1,578 to 2,339 s each on 16 vCPUs (AMD EPYC, Intel Xeon).", "r²SCAN+rVV10 force constants in VASP, 4 runs (100 atoms): 681 to 853 s each on 16 vCPUs (AMD EPYC, Intel Xeon).", "r²SCAN+rVV10 elastic constants in VASP, 6 runs (100 atoms): 848 to 1,432 s each on 16 vCPUs (AMD EPYC, Intel Xeon).", "HSE06 levels in VASP, 4 runs (100 atoms): 136 to 276 s each on 16 vCPUs (Intel Xeon).", "r²SCAN optical spectrum in VASP, 4 runs (100 atoms): 385 to 719 s each on 16 vCPUs (AMD EPYC, Intel Xeon)."]}